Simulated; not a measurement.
{"formula": "MgSO4", "space_group": "Pnma", "property": "point defect", "of": {"defect": "Zn on Mg's site"}, "method": {"name": "r²SCAN supercell at one k-point, searched from several starting structures in PBEsol, corrected for its size, and set against HSE06's band edges", "program": "VASP 6.6.1, with our DFT code for the band edges and the permittivity, and pydefect 0.10.1 for the correction"}, "notes": ["Charges from +2 to −2 were calculated, in a supercell of 96 atoms whose images lie 10.9 Å apart. There, at one mean-value k-point, away from Γ, VASP relaxed 16 defect structures with PBEsol, and then, with r²SCAN, the best at each charge that the defect held. A relaxation stops, often at its first step in the second functional, once it is predicted to gain under 4 meV more in the first or 8 meV in the second, and that gain is counted. One that runs out of steps may have up to 50 meV left. The size correction (after Kumagai and Oba) uses a static permittivity of 6.6 to 9.5 by axis.", "An electron that might trap itself beside it wasn't sought. Only the nearest neighbours are listed, so longer bonds may be left out.", "The remaining notes are on the crystal's structure and ground state.", "The gap in r²SCAN is typically 20 to 30% too narrow, by our tests."], "caution": "Some of these results are doubtful; see the notes after them.", "structure": {"cell": {"a": 8.611, "b": 6.66, "c": 4.756}, "sites": [["Mg", "4a", 0, 0, 0], ["S", "4c", 0.1788, 0.25, 0.476], ["O", "4c", 0.1244, 0.25, 0.7728], ["O", "4c", 0.3529, 0.25, 0.4613], ["O", "8d", 0.1249, 0.0674, 0.3367]], "relaxed_in": "r²SCAN", "starting_structure": "a measured one from the Crystallography Open Database"}, "values": {"stable_charges": null, "transition_levels": null, "formation_energy_with_fermi_level_at_valence_band_top_eV": null, "formation_energy_with_fermi_level_in_mid_gap_eV": null}, "ground_state": {"method": "r²SCAN", "program": "our DFT code", "energy_above_hull_meV_per_atom": 5, "magnetic_order": "none"}, "notes_on_the_results": {"notes": ["The band edges are HSE06's, by our DFT code, 7.8 eV apart. Aligned by the mean electrostatic potential, HSE06's valence-band top lies 0.87 eV below r²SCAN's, and its conduction-band bottom 0.37 eV above r²SCAN's, whose gap is 6.59 eV with the supercell's settings. Unless it is said below, a deep level stays put while those edges move, so its depth changes by that edge's shift.", "The defect's levels aren't settled, since at a charge of +2 a run didn't finish or didn't settle.", "The study goes on without counting those runs of the defect, so none of the numbers below is settled. That leaves no calculated state at a charge of +2, though one there may be stable. It may lie far lower, so any formation energy below may be far too high, and any charge beyond those that were calculated is a guess. As the Fermi level rises through the gap, the defect's charge goes from +1 to 0, then −1, then −2. (+1/0) lies 1.07 eV above the valence-band top and 6.78 eV below the conduction-band bottom: its hole traps itself on a single O (one with 1 Mg, 1 S and 1 Zn neighbours). That comes from the closed shell's own orbital, counted from the band edge, which avoids the self-interaction that spreads such a carrier. This level moves with that edge, so HSE06's shift is no part of its depth. This study doesn't try the perfect crystal, which may trap a hole as deeply by itself. (0/−1) lies 7.04 eV above the valence-band top and 0.80 eV below the conduction-band bottom. (−1/−2) lies 7.06 eV above the valence-band top and 0.78 eV below the conduction-band bottom.", "At a charge of 0, it has 6 O at 1.98 to 2.29 Å, where Mg had 6 O at 1.98 to 2.26 Å. At a charge of −1, with one unpaired electron and 64% of the atoms' spin on one Zn, it has 6 O at 2.21 to 2.51 Å, where Mg had 6 O at 1.98 to 2.26 Å. At a charge of −2, it has 6 O at 2.50 to 2.69 Å, where Mg had 6 O at 1.98 to 2.26 Å, and 2 O atoms have moved 0.6 to 0.7 Å away from the defect's site. At a charge of +1 the defect has the trapped hole. 69% of its orbital is on one O, with 24% in all on two more O nearby. The first O's bond to S, of 1.48 Å, lengthens by 0.05 Å, its bond to Mg, of 2.23 Å, lengthens by 0.36 Å, and its bond to Zn, of 2.29 Å, lengthens by 0.48 Å. The O moves 0.30 Å relative to those neighbours.", "Formation energy, not settled: 0.10 eV with the Fermi level in mid-gap (−0.97 eV at the valence-band top and −1.49 eV at the conduction-band bottom), under the conditions of growth that favour the defect most, with chemical potentials, counted from the elements at 0 K, of −2.17 eV for Zn and −5.46 eV for Mg, in equilibrium with solid MgZn(SO₄)₂ (structure by analogy). Where the energy is below zero, the defect would form until it had moved the Fermi level.", "At a charge of +1 the defect can capture an electron from the conduction-band bottom, which frees 6.78 eV. Its luminescence isn't settled, since its levels aren't, so these numbers are only for information. The atoms then move, by 3.8 amu^½ Å in mass-weighted distance, and give 1.60 eV to phonons, so the emission peaks at 5.17 eV. Of that relaxation, 0.50 eV is the correction for the cell's size, mostly for the ions' polarisation beyond it. The motion and its forces are only those within the cell. By the forces that set off that motion, the phonons' mean energy is 85 meV, and so the Huang–Rhys factor is 19. That makes the band 0.87 eV wide at half its height in the cold, and 0.90 eV at 300 K. The two states' parabolas cross 4.2 eV up, which is the classical barrier to capture without light. Any error in HSE06's gap passes into these energies.", "At a charge of +2 at least one starting structure didn't settle, or rearranged the whole cell, and is left out.", "The remaining notes are on the crystal's structure and ground state.", "The crystal lies 5 meV per atom above another structure of this formula, a measured one (COD 2300128) in space group Cmcm."], "on_the_method": {"known_error": "This sort of defect wasn't checked systematically, but donors' levels deeper than 0.1 eV were 0.4 eV from measured ones on average, and anion vacancies' 0.6 eV; formation energies were 0.5 eV off for Schottky and Frenkel pairs, nearly all in halides, and a like calculation of neutral oxygen vacancies was 0.8 eV off."}}, "run_times": {"this_property": ["Our DFT code, r²SCAN single point (24 atoms, 36 k-points): 7 s on 4 vCPUs (Intel Xeon).", "Our DFT code, HSE06 single point with band energies (24 atoms, 24 k-points, bands at 2 k-points): 49 s on 16 vCPUs (Intel Xeon).", "Our DFT code, r²SCAN single point with band energies (24 atoms, 90 k-points, bands at 4 k-points): 18 s on 4 vCPUs (Intel Xeon).", "Our DFT code, r²SCAN DFPT Γ-point phonons, permittivity and Born charges with their ground state (24 atoms, 36 k-points, further k-points of its own for the field's response): 1.9 min on 4 vCPUs (Intel Xeon 6975P-C).", "pydefect, finite-size charge corrections, 20 runs: 2 to 3 s each on 4 vCPUs (AMD EPYC), summing to 48 s.", "Its runs, timed or not, include those on the perfect crystal, and any on an element, but not those behind its hull of competing phases."]}}